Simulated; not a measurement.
{"formula": "Zr3WN6", "space_group": "Cmc2_1", "property": "orbital make-up of the electronic states", "method": {"name": "r²SCAN, with Löwdin's projections of the states", "program": "our DFT code", "known_error": "In our tests on 61 crystals, our DFT code and VASP agreed within 0.05 eV on a centre and 1 point on a share nine times in ten, but another choice of orbitals often changes a share by 10 to 60% of itself, and typically moves a centre by 0.1 eV, or by 0.3 for an early metal's d and 0.7 for a metal's p."}, "notes": ["Our DFT code projects the states on free atoms' orbitals, made orthogonal by Löwdin's method, and our own script averages over energy, so counts and shares are approximate.", "A shell's centre is the mean energy of the middle 80% of its filled states, over all its element's atoms, and its marks are the means around their 10% and 90% points. Its count includes its share of the bonds, so a formally empty shell has one too.", "What a shell has below the lowest energy that is counted, as in the 2s bands of N, O and F, is left out, so its count can be short.", "Energies are from the valence-band top, and states are counted down to −12 eV. A shell may have gaps between its marks, so its centre is a mean and needn't be a level. Weight in a distant band can pull a mark far out, and the centre too.", "The shares of the highest filled and the lowest empty state are means over any states that are degenerate with them. Those within 0.3 eV can differ, since a flatter band nearby can outweigh that state.", "The rest of the states lies in shells that aren't named, such as most elements' outer s, or in no orbital, as between the atoms. Most metals' empty p shells aren't projected on, so their neighbours' counts and shares take in part of that weight.", "These states are calculated without spin–orbit coupling, which would split W 5d.", "The remaining notes are on the crystal's structure and ground state.", "The gap in r²SCAN is typically 20 to 30% too narrow, by our tests."], "structure": {"cell": {"a": 8.592, "b": 10.934, "c": 5.321}, "sites": [["Zr", "4a", 0, 0.0951, 0], ["Zr", "8b", 0.1953, 0.4041, 0.0538], ["W", "4a", 0, 0.299, 0.5816], ["N", "4a", 0, 0.2875, 0.2274], ["N", "4a", 0, 0.4568, 0.7186], ["N", "8b", 0.1616, 0.019, 0.2777], ["N", "8b", 0.1631, 0.2299, 0.7531]], "relaxed_in": "r²SCAN", "starting_structure": "a calculated one from the Alexandria database"}, "values": {"filled_shells": {"Zr 4d": {"electrons_per_atom": 2.0, "centre_eV": -3.04, "lower_mark_eV": -4.8, "upper_mark_eV": -1.1}, "W 5d": {"electrons_per_atom": 3.5, "centre_eV": -4.11, "lower_mark_eV": -5.2, "upper_mark_eV": -2.0}, "N 2p": {"electrons_per_atom": 4.1, "centre_eV": -2.6, "lower_mark_eV": -4.8, "upper_mark_eV": -0.6}}, "shares_within_0.3_eV_of_the_valence_band_top_percent": {"N 2p": 85, "Zr 4d": 9, "W 5d": 2, "the rest": 4}, "shares_within_0.3_eV_of_the_conduction_band_bottom_percent": {"Zr 4d": 63, "W 5d": 16, "N 2p": 14, "the rest": 7}, "shares_of_the_highest_filled_state_percent": {"N 2p": 86, "Zr 4d": 9, "W 5d": 2, "the rest": 3}, "shares_of_the_lowest_empty_state_percent": {"Zr 4d": 61, "W 5d": 18, "N 2p": 12, "the rest": 8}}, "ground_state": {"method": "r²SCAN", "program": "our DFT code", "energy_above_hull_meV_per_atom": 0, "magnetic_order": "none"}, "run_times": {"this_property": ["Our DFT code, r²SCAN single point with density of states (20 atoms, 80 k-points, 704-point k-mesh for the density of states): 46 s on 16 vCPUs (AMD EPYC)."]}}